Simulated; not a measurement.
{"material": "amorphous SiO₂", "defect": "Os in place of Si", "method": "These results are calculated by density functional theory, in the hybrid HSE06 unless a key names another functional. The film is modelled by 6 periodic cells, with no surface, which were chosen from 12 for a low energy, a wide gap and few dangling bonds. First the learned potential PET-MAD-S 1.6 quenched them from the melt at about 80 K/ps, with springs to keep hot anions from pairing. r²SCAN then aged each by keeping whichever of over 100 local disturbances lowered it, and r²SCAN+rVV10 relaxed it to zero stress. Plain r²SCAN then relaxed its atoms once more. Each site is a random Si atom of a cell. The film only relaxes about the defect, and isn't melted or annealed with it, so an impurity that was there during growth may be bonded otherwise. Our plane-wave PAW DFT code relaxed each charge at fixed volume and spin, first in r²SCAN (500 eV) from distorted starts and from the neighbouring charges' structures, and then in HSE06 (450 eV) from the best of those, at the k-point (¼, ¼, ¼), with Γ too for the band edges. Spin–orbit coupling and zero-point motion are left out. Charged cells have Kumagai and Oba's correction, and vertical levels that of Gake et al., both in our own code, with the film's dielectric constants from perturbation theory in r²SCAN, at Γ in one to three of its cells.", "known_error": "In our tests, mostly on vacancies, H and main-group guests in oxides and nitrides, a site's thermodynamic level in HSE06 moved by 0.05 eV in VASP at the same structures (root mean square), by 0.2 in a cell four times as large, and by 0.2 with 60% more starts, which moved a mean of six sites by 0.1. Most hardly moved, and a few by 1 eV or more. Those starts moved HSE06's vertical levels by 0.4 eV, and formation energies in both HSE06 and r²SCAN by 0.2, apart from two sites in Si₃N₄. Where we compared them, HSE06's gaps of such cells lay from about 1.5 eV under measured ones (SiO₂ and AlN) to about 1 over (Nb₂O₅), so whether a level near an edge is in a real film's gap isn't settled.", "check_against_measurements": "In HSE06, eleven vertical levels in amorphous oxides were 0.9 eV from measured absorption, photoemission and detrapping energies (root mean square), which misses our bar of 0.6, though an absorption also has the attraction that these leave out. The error in a change was 1.2 eV, against 2.1 for predicting none. HSE06's thermodynamic levels in two silicate glasses failed against redox potentials in melts: under 80% of pairs were in order, and changes were worse than predicting none. A melt compensates each charge and these cells don't, and the errors follow the defect's charge, by about 1 eV for each unit.", "warnings": ["Some of these results are doubtful; see the notes after them."], "definitions": "A level is the Fermi level at which two relaxed charges are equal in energy, whatever barrier lies between them. A vertical level keeps the atoms of its first charge, and has no attraction between electron and hole. Each method's edges are its own highest filled and lowest empty levels of the same cell with nothing added. They can be tail states, and they and the film's own traps can lie on the miscoordinated atoms that a fast quench leaves. U is the level at which a charge gains an electron less that at which it loses one. It is given only at sites where every carrier is on or beside the defect, and the spin on the Os changes in both steps with no bond between anions made or broken, so its mean needn't be the difference of the mean levels. A carrier counts as spread if under about half of it lies in a sphere of 15 atoms' volume. So small a cell can't hold a shallow, hydrogen-like state. A state with no unpaired electron is spin-restricted. Each method has its own state of each charge, which is the lowest that it found, except that one with a spread carrier has to be 0.7 eV lower to count, and one with a carrier trapped elsewhere 0.5 eV. Charges that weren't tried can be lower, as the film itself can trap further carriers. A bond is any contact within 0.45 Å of the covalent radii's sum that no third atom bridges at over 80°. Formation energies have the Fermi level at the method's own valence edge, and exchange atoms with hcp Os and Si. They leave out what the glass itself gained, where undoing the defect shows a gain. If the Os held all the change, its formal valence would be the charge plus 4. An atom's spin or share is that in its Voronoi cell.", "charges_tried": ["+2", "+1", "0", "−1", "−2"], "site": "1 of 6", "place_angstrom": [4.35, 2.66, 2.11], "bonds_of_the_Si_that_was_there_in_r2scan": "O at 1.60, O at 1.61, O at 1.62, O at 1.62 Å", "the_host_cells_atoms_by_number_of_bonds_in_r2scan": {"O": {"2": 72}, "Si": {"4": 36}}, "structure_before_relaxing_made_from_the_r2scan_host": {"lattice_angstrom": [[11.376, -0.183, 0.083], [-0.183, 11.779, 0.377], [0.083, 0.377, 11.96]], "positions_angstrom": {"O1": [1.97, 9.82, 11.91], "O2": [2.3, 9.64, 4.19], "O3": [10.48, 2.21, 10.49], "O4": [1.3, 4.61, 3.98], "O5": [5.87, 3.27, 6.01], "O6": [4.55, 8.43, 3.78], "O7": [4.61, 11.02, 4.01], "O8": [11.03, 9.3, 10.87], "O9": [1.16, 7.24, 3.78], "O10": [1.61, 10.75, 9.49], "O11": [3.93, 6.27, 11.7], "O12": [4.97, 10.13, 6.44], "O13": [10.45, 5.49, 7.13], "O14": [9.49, 6.19, 12.12], "O15": [6.29, 6.56, 4.25], "O16": [8.74, 8.62, 4.32], "O17": [3.85, 6.69, 9.14], "O18": [0.23, 9.35, 2.57], "O19": [5.28, 1.68, 1.22], "O20": [6.49, 10.69, 10.13], "O21": [9.2, 9.83, 6.56], "O22": [8.81, 4.47, 2.39], "O23": [4.32, 10.02, 8.95], "O24": [0.41, 2.1, 4.07], "O25": [6.4, 5.69, 6.76], "O26": [2.71, 11.08, 7.15], "O27": [5.01, 6.68, 1.91], "O28": [6.47, 3.86, 8.61], "O29": [10.86, 10.85, 0.69], "O30": [0.01, 9.15, 5.22], "O31": [6.12, 5.9, 10.27], "O32": [1.33, 6.48, 8.06], "O33": [1.57, 1.25, 7.79], "O34": [4.58, 4.18, 1.63], "O35": [8.68, 10.7, 11.4], "O36": [2.53, 0.57, 12.23], "O37": [7.26, 2.81, 3.79], "O38": [0.4, 1.68, 1.44], "O39": [8.39, 0.94, 9.36], "O40": [8.34, 3.88, 6.79], "O41": [9.13, 7.06, 2.36], "O42": [0.98, 3.34, 6.29], "O43": [11.14, 4.56, 11.08], "O44": [3.51, 9.99, 1.9], "O45": [5.22, 8.38, 10.73], "O46": [10.27, 3.97, 5.01], "O47": [10.62, 11.44, 3.35], "O48": [2.98, 8.46, 7.41], "O49": [6.85, 8.41, 2.46], "O50": [8.49, 4.7, 10.19], "O51": [8.59, 6.02, 5.35], "O52": [1.84, 8.19, 9.87], "O53": [10.85, 8.11, 7.69], "O54": [10.34, 6.46, 9.56], "O55": [6.0, 0.86, 5.24], "O56": [10.48, 1.89, 7.87], "O57": [2.49, 5.82, 1.98], "O58": [6.36, 3.37, 11.1], "O59": [7.77, 2.43, 1.17], "O60": [2.82, 2.29, 1.79], "O61": [9.56, 1.97, 2.91], "O62": [0.11, 10.85, 7.28], "O63": [9.08, 9.69, 2.03], "O64": [10.58, 11.65, 9.97], "O65": [0.95, 3.55, 8.92], "O66": [7.04, 0.82, 11.59], "O67": [11.23, 5.51, 2.11], "O68": [4.67, 2.54, 3.69], "O69": [4.29, 10.86, 11.42], "O70": [7.08, 10.49, 5.05], "O71": [1.66, 2.88, 11.32], "O72": [7.17, 8.11, 6.27], "Si73": [8.43, 8.43, 2.76], "Si74": [10.99, 1.27, 2.9], "Si75": [2.52, 7.44, 8.6], "Si76": [9.83, 5.47, 10.72], "Si77": [10.29, 10.69, 11.25], "Si78": [1.83, 1.63, 0.7], "Si79": [5.08, 9.95, 10.34], "Si80": [6.75, 4.14, 7.05], "Si81": [5.96, 2.37, 4.67], "Si82": [9.43, 4.84, 6.08], "Si83": [3.73, 9.78, 3.46], "Si84": [5.6, 11.08, 5.29], "Si85": [8.33, 2.94, 2.59], "Si86": [7.11, 6.62, 5.65], "Si87": [11.09, 6.58, 8.14], "Si88": [2.96, 10.51, 0.49], "Si89": [1.41, 11.43, 8.04], "Si90": [10.75, 9.39, 6.72], "Si91": [0.4, 3.38, 10.44], "Si92": [3.75, 9.9, 7.46], "Si93": [4.8, 6.82, 10.46], "Si94": [0.4, 3.55, 4.8], "Si95": [1.25, 9.54, 10.5], "Si96": [0.92, 8.83, 3.95], "Si97": [9.98, 1.26, 9.28], "Si98": [6.57, 1.88, 0.26], "Si99": [9.66, 5.68, 1.75], "Si100": [1.19, 5.85, 2.94], "Si101": [0.66, 2.57, 7.66], "Si102": [8.03, 9.31, 5.59], "Si103": [5.67, 7.51, 3.1], "Si104": [7.53, 11.69, 10.82], "Si105": [10.56, 10.31, 2.19], "Si106": [3.94, 5.63, 1.33], "Si107": [6.88, 4.48, 10.05], "Os108": [4.35, 2.66, 2.11]}}, "gap_in_hse06_ev": 7.56, "gap_in_r2scan_ev": 6.42, "levels": [{"charges": "+2/+1", "above_valence_edge_in_hse06_ev": 0.71, "below_conduction_edge_in_hse06_ev": 6.85, "above_valence_edge_in_r2scan_ev": -0.09}, {"charges": "+1/0", "above_valence_edge_in_hse06_ev": 2.38, "below_conduction_edge_in_hse06_ev": 5.18, "above_valence_edge_in_r2scan_ev": 1.7}, {"charges": "0/−1", "above_valence_edge_in_hse06_ev": 4.2, "below_conduction_edge_in_hse06_ev": 3.36, "above_valence_edge_in_r2scan_ev": 3.48}, {"charges": "−1/−2", "above_valence_edge_in_hse06_ev": 8.96, "below_conduction_edge_in_hse06_ev": -1.39, "above_valence_edge_in_r2scan_ev": 8.06, "notes_on_hse06": ["Here it lies above the conduction edge, so charge −2 is at best metastable."]}], "vertical_levels": [{"from_charge": "+2", "to_charge": "+1", "above_valence_edge_in_hse06_ev": 1.95, "below_conduction_edge_in_hse06_ev": 5.61}, {"from_charge": "+1", "to_charge": "+2", "above_valence_edge_in_hse06_ev": -0.68, "below_conduction_edge_in_hse06_ev": 8.24, "notes_on_hse06": ["Here it lies within the valence band."]}, {"from_charge": "+1", "to_charge": "0", "above_valence_edge_in_hse06_ev": 3.53, "below_conduction_edge_in_hse06_ev": 4.04}, {"from_charge": "0", "to_charge": "+1", "above_valence_edge_in_hse06_ev": 1.19, "below_conduction_edge_in_hse06_ev": 6.37}, {"from_charge": "0", "to_charge": "−1", "above_valence_edge_in_hse06_ev": 5.53, "below_conduction_edge_in_hse06_ev": 2.03}, {"from_charge": "−1", "to_charge": "0", "above_valence_edge_in_hse06_ev": 3.18, "below_conduction_edge_in_hse06_ev": 4.38}, {"from_charge": "−2", "to_charge": "−1", "above_valence_edge_in_hse06_ev": 6.36, "below_conduction_edge_in_hse06_ev": 1.2}], "u_by_charge_in_hse06_ev": {"+1": 1.67, "0": 1.82, "−1": 4.75}, "states_in_hse06": [{"charge": "+2", "unpaired_electrons": 2, "carriers": "on or beside the defect", "lowest_of_the_charges_tried_at_fermi_levels": "below 0.71 eV", "formation_energy_in_r2scan_ev": 6.65, "correction_included_in_hse06_ev": 2.0, "bonds_of_the_added_Os": "O at 1.76, O at 1.79, O at 1.81, O at 1.82, O at 2.23 Å", "atoms_with_most_spin": [{"atom": "Os108", "spin": 1.17}, {"atom": "O60", "spin": 0.32, "from_the_added_atom_angstrom": 1.8, "bonds": "Si at 1.72, Os at 1.81 Å"}, {"atom": "O34", "spin": 0.17, "from_the_added_atom_angstrom": 1.8, "bonds": "Si at 1.74, Os at 1.76 Å"}, {"atom": "O68", "spin": 0.14, "from_the_added_atom_angstrom": 1.8, "bonds": "Si at 1.73, Os at 1.79 Å"}], "other_minima": [{"uncorrected_energy_over_this_in_hse06_ev": 0.21, "unpaired_electrons": 0}], "unpaired_electrons_tried_in_either_method": [0, 2], "starts": {"HSE06": 2, "r²SCAN": 19}, "largest_force_ev_per_angstrom": 0.016, "relaxed_positions_of_atoms_that_moved_over_0.15_angstrom": {"O5": [5.84, 3.29, 6.17], "O6": [4.66, 8.6, 3.8], "O7": [4.52, 11.14, 4.12], "O9": [1.11, 7.18, 3.61], "O11": [3.89, 6.41, 11.72], "O19": [4.95, 1.46, 0.6], "O22": [8.56, 4.37, 2.2], "O24": [-0.01, 2.12, 4.02], "O27": [4.75, 6.64, 2.15], "O28": [6.4, 3.95, 8.72], "O31": [6.13, 5.92, 10.46], "O34": [4.65, 4.25, 1.43], "O35": [8.72, 10.56, 11.3], "O37": [7.44, 2.79, 4.13], "O40": [8.29, 3.98, 6.92], "O41": [9.09, 6.92, 2.44], "O44": [3.51, 10.14, 1.94], "O46": [10.14, 4.04, 5.04], "O47": [10.42, 11.43, 3.25], "O49": [6.81, 8.23, 2.33], "O50": [8.55, 4.83, 10.09], "O55": [6.01, 0.83, 5.42], "O57": [2.32, 5.56, 1.9], "O58": [6.68, 3.39, 11.18], "O59": [6.84, 2.38, 1.71], "O61": [9.32, 1.87, 2.44], "O63": [9.07, 9.53, 1.92], "O66": [7.32, 0.78, 11.73], "O67": [11.08, 5.29, 2.13], "O68": [4.86, 2.46, 3.76], "Si74": [10.78, 1.24, 2.79], "Si80": [6.71, 4.24, 7.17], "Si81": [6.12, 2.33, 4.95], "Si85": [8.14, 2.91, 2.68], "Si94": [0.22, 3.53, 4.8], "Si100": [1.05, 5.73, 2.91], "Si106": [3.77, 5.74, 1.3], "Os108": [4.63, 2.58, 1.99]}}, {"charge": "+1", "unpaired_electrons": 1, "carriers": "on or beside the defect", "lowest_of_the_charges_tried_at_fermi_levels": "above 0.71 eV and below 2.38 eV", "formation_energy_in_r2scan_ev": 6.56, "correction_included_in_hse06_ev": 0.56, "bonds_of_the_added_Os": "O at 1.77, O at 1.77, O at 1.83, O at 1.84 Å", "atoms_with_most_spin": [{"atom": "Os108", "spin": 0.67}, {"atom": "O68", "spin": 0.17, "from_the_added_atom_angstrom": 1.8, "bonds": "Si at 1.65, Os at 1.83 Å"}, {"atom": "O60", "spin": 0.14, "from_the_added_atom_angstrom": 1.8, "bonds": "Si at 1.65, Os at 1.84 Å"}], "other_minima": [{"uncorrected_energy_over_this_in_hse06_ev": 0.12, "unpaired_electrons": 1}, {"uncorrected_energy_over_this_in_hse06_ev": 0.27, "unpaired_electrons": 3}], "unpaired_electrons_tried_in_either_method": [1, 3], "starts": {"HSE06": 3, "r²SCAN": 15}, "largest_force_ev_per_angstrom": 0.023, "relaxed_positions_of_atoms_that_moved_over_0.15_angstrom": {"O1": [2.12, 9.71, 11.86], "O3": [9.97, 2.33, 10.16], "O5": [6.36, 3.19, 5.91], "O6": [4.39, 8.45, 3.73], "O7": [4.54, 11.01, 4.15], "O9": [0.89, 7.33, 3.89], "O11": [3.84, 6.12, 11.8], "O12": [5.06, 10.23, 6.6], "O13": [10.48, 5.85, 6.84], "O14": [9.56, 6.38, 12.0], "O15": [6.08, 6.58, 4.34], "O17": [3.72, 6.5, 9.2], "O18": [0.12, 9.49, 2.65], "O19": [5.47, 1.44, 1.1], "O20": [6.57, 10.35, 10.06], "O22": [8.66, 4.47, 2.06], "O28": [6.55, 3.73, 8.61], "O30": [-0.08, 9.33, 5.29], "O31": [5.96, 5.69, 10.31], "O34": [3.92, 4.31, 2.14], "O35": [8.77, 10.56, 11.3], "O36": [2.69, 0.5, 11.84], "O37": [7.89, 2.52, 3.77], "O38": [1.21, 1.42, 1.79], "O39": [8.38, 0.56, 9.01], "O40": [8.56, 4.06, 7.02], "O41": [8.95, 7.08, 2.26], "O43": [10.97, 4.5, 11.07], "O44": [3.4, 10.2, 1.98], "O45": [5.14, 8.18, 10.71], "O47": [10.46, 11.66, 3.27], "O48": [3.17, 8.38, 7.41], "O49": [6.76, 8.45, 2.57], "O50": [8.42, 4.85, 10.17], "O51": [8.41, 5.88, 5.19], "O53": [10.94, 8.28, 7.8], "O55": [6.24, 0.8, 5.15], "O56": [10.51, 1.71, 7.67], "O57": [2.28, 6.22, 2.0], "O58": [6.54, 3.27, 11.14], "O59": [7.95, 2.06, 1.18], "O60": [3.18, 2.53, 0.55], "O61": [10.19, 2.4, 2.32], "O62": [0.05, 11.0, 7.34], "O64": [10.66, 11.78, 10.05], "O65": [0.74, 3.49, 8.89], "O66": [7.15, 0.67, 11.33], "O67": [11.08, 5.58, 2.15], "O68": [5.35, 2.63, 3.49], "O69": [4.53, 10.64, 11.58], "O70": [7.04, 10.32, 5.0], "O71": [1.0, 2.47, 11.25], "Si74": [11.3, 1.35, 2.84], "Si78": [1.92, 1.49, 0.36], "Si79": [5.11, 9.76, 10.37], "Si80": [6.94, 4.11, 7.1], "Si81": [6.51, 2.28, 4.61], "Si85": [8.66, 2.89, 2.38], "Si87": [11.13, 6.7, 8.03], "Si90": [10.71, 9.52, 6.8], "Si91": [0.01, 3.29, 10.31], "Si93": [4.68, 6.64, 10.49], "Si96": [0.79, 8.94, 4.01], "Si97": [9.88, 1.15, 9.05], "Si98": [6.84, 1.67, 0.12], "Si99": [9.56, 5.76, 1.63], "Si100": [1.0, 6.0, 2.98], "Si104": [7.6, 11.43, 10.61], "Si105": [10.44, 10.42, 2.22], "Si106": [3.71, 5.82, 1.43], "Os108": [4.42, 2.63, 1.91]}}, {"charge": "0", "unpaired_electrons": 2, "carriers": "on or beside the defect", "lowest_of_the_charges_tried_at_fermi_levels": "above 2.38 eV and below 4.20 eV", "formation_energy_in_r2scan_ev": 8.26, "bonds_of_the_added_Os": "O at 1.82, O at 1.85, O at 1.85, O at 1.92 Å", "atoms_with_most_spin": [{"atom": "Os108", "spin": 1.44}, {"atom": "O60", "spin": 0.16, "from_the_added_atom_angstrom": 1.9, "bonds": "Si at 1.60, Os at 1.92 Å"}, {"atom": "O68", "spin": 0.16, "from_the_added_atom_angstrom": 1.9, "bonds": "Si at 1.62, Os at 1.85 Å"}, {"atom": "O34", "spin": 0.11, "from_the_added_atom_angstrom": 1.8, "bonds": "Si at 1.62, Os at 1.82 Å"}], "other_minima": [{"uncorrected_energy_over_this_in_hse06_ev": 0.19, "unpaired_electrons": 4}], "unpaired_electrons_tried_in_either_method": [0, 2, 4], "starts": {"HSE06": 2, "r²SCAN": 13}, "largest_force_ev_per_angstrom": 0.023, "relaxed_positions_of_atoms_that_moved_over_0.15_angstrom": {"O1": [2.14, 9.72, 11.86], "O3": [10.0, 2.33, 10.14], "O5": [6.39, 3.15, 5.95], "O7": [4.53, 11.02, 4.18], "O9": [0.84, 7.34, 3.9], "O11": [3.81, 6.17, 11.81], "O12": [5.07, 10.23, 6.62], "O13": [10.5, 5.85, 6.83], "O14": [9.56, 6.36, 11.99], "O15": [6.08, 6.56, 4.33], "O17": [3.74, 6.51, 9.2], "O18": [0.11, 9.5, 2.63], "O19": [5.36, 1.32, 1.02], "O20": [6.56, 10.38, 10.03], "O22": [8.62, 4.46, 2.06], "O23": [4.22, 10.0, 9.07], "O30": [-0.09, 9.36, 5.27], "O31": [5.95, 5.68, 10.35], "O34": [3.82, 4.34, 2.14], "O35": [8.77, 10.53, 11.25], "O36": [2.68, 0.5, 11.88], "O37": [7.9, 2.52, 3.81], "O38": [1.2, 1.48, 1.73], "O39": [8.38, 0.56, 9.0], "O40": [8.57, 4.07, 7.04], "O41": [8.93, 7.09, 2.23], "O43": [10.99, 4.49, 11.04], "O44": [3.44, 10.16, 1.98], "O45": [5.17, 8.18, 10.7], "O47": [10.47, 11.68, 3.23], "O48": [3.17, 8.37, 7.41], "O49": [6.74, 8.44, 2.57], "O50": [8.42, 4.84, 10.18], "O51": [8.42, 5.87, 5.19], "O53": [10.94, 8.27, 7.78], "O54": [10.36, 6.4, 9.42], "O55": [6.29, 0.77, 5.19], "O56": [10.51, 1.7, 7.65], "O57": [2.23, 6.31, 1.98], "O58": [6.54, 3.24, 11.15], "O59": [7.87, 2.04, 1.22], "O60": [3.22, 2.6, 0.46], "O61": [10.16, 2.41, 2.28], "O62": [0.04, 10.99, 7.34], "O63": [8.96, 9.77, 2.11], "O65": [0.74, 3.5, 8.84], "O66": [7.19, 0.66, 11.34], "O67": [11.05, 5.57, 2.17], "O68": [5.33, 2.59, 3.57], "O69": [4.54, 10.64, 11.58], "O70": [7.03, 10.27, 4.99], "O71": [1.05, 2.45, 11.18], "Si74": [11.3, 1.39, 2.77], "Si78": [2.01, 1.56, 0.33], "Si79": [5.12, 9.76, 10.37], "Si80": [6.95, 4.1, 7.12], "Si81": [6.51, 2.26, 4.62], "Si85": [8.62, 2.87, 2.38], "Si87": [11.13, 6.69, 8.03], "Si90": [10.7, 9.52, 6.8], "Si91": [0.04, 3.28, 10.29], "Si93": [4.68, 6.64, 10.52], "Si96": [0.78, 8.95, 4.0], "Si97": [9.89, 1.15, 9.04], "Si98": [6.73, 1.63, 0.17], "Si99": [9.53, 5.74, 1.63], "Si100": [0.99, 6.03, 2.97], "Si104": [7.6, 11.44, 10.6], "Si105": [10.43, 10.43, 2.21], "Si106": [3.66, 5.8, 1.45], "Os108": [4.45, 2.64, 1.94]}}, {"charge": "−1", "unpaired_electrons": 3, "carriers": "on or beside the defect", "lowest_of_the_charges_tried_at_fermi_levels": "above 4.20 eV", "formation_energy_in_r2scan_ev": 11.74, "correction_included_in_hse06_ev": 0.29, "bonds_of_the_added_Os": "O at 1.91, O at 1.93, O at 1.94, O at 1.95 Å", "atoms_with_most_spin": [{"atom": "Os108", "spin": 2.29}, {"atom": "O19", "spin": 0.17, "from_the_added_atom_angstrom": 1.9, "bonds": "Si at 1.60, Os at 1.95 Å"}, {"atom": "O34", "spin": 0.17, "from_the_added_atom_angstrom": 1.9, "bonds": "Si at 1.58, Os at 1.91 Å"}, {"atom": "O68", "spin": 0.17, "from_the_added_atom_angstrom": 1.9, "bonds": "Si at 1.58, Os at 1.93 Å"}], "unpaired_electrons_tried_in_either_method": [1, 3, 5], "starts": {"HSE06": 1, "r²SCAN": 16}, "largest_force_ev_per_angstrom": 0.025, "relaxed_positions_of_atoms_that_moved_over_0.15_angstrom": {"O1": [2.15, 9.72, 11.87], "O3": [10.01, 2.31, 10.12], "O4": [1.23, 4.77, 3.93], "O5": [6.51, 3.12, 5.95], "O7": [4.51, 10.99, 4.22], "O9": [0.77, 7.36, 3.93], "O11": [3.78, 6.19, 11.85], "O12": [5.08, 10.28, 6.66], "O13": [10.55, 5.87, 6.79], "O14": [9.58, 6.36, 11.97], "O15": [6.1, 6.55, 4.33], "O17": [3.74, 6.48, 9.23], "O18": [0.1, 9.53, 2.65], "O19": [5.48, 1.19, 1.15], "O20": [6.57, 10.34, 10.04], "O22": [8.64, 4.49, 2.05], "O23": [4.22, 9.99, 9.1], "O26": [2.66, 10.92, 7.17], "O28": [6.55, 3.72, 8.63], "O30": [-0.1, 9.41, 5.28], "O31": [5.92, 5.61, 10.4], "O34": [3.66, 4.38, 2.26], "O35": [8.78, 10.47, 11.23], "O36": [2.71, 0.49, 11.88], "O37": [7.97, 2.49, 3.76], "O38": [1.25, 1.53, 1.69], "O39": [8.39, 0.52, 8.99], "O40": [8.62, 4.12, 7.1], "O41": [8.95, 7.12, 2.2], "O43": [10.98, 4.46, 11.03], "O44": [3.42, 10.13, 2.0], "O45": [5.19, 8.14, 10.7], "O47": [10.5, 11.74, 3.19], "O48": [3.23, 8.35, 7.42], "O49": [6.74, 8.44, 2.57], "O51": [8.43, 5.86, 5.2], "O53": [10.95, 8.27, 7.79], "O54": [10.35, 6.36, 9.39], "O55": [6.29, 0.8, 5.12], "O56": [10.51, 1.67, 7.64], "O57": [2.22, 6.43, 2.01], "O58": [6.53, 3.13, 11.12], "O59": [7.97, 2.06, 1.14], "O60": [3.29, 2.62, 0.32], "O61": [10.21, 2.47, 2.25], "O62": [0.03, 10.98, 7.38], "O63": [8.95, 9.81, 2.14], "O65": [0.73, 3.5, 8.83], "O66": [7.25, 0.62, 11.36], "O67": [11.05, 5.6, 2.16], "O68": [5.39, 2.76, 3.55], "O69": [4.56, 10.6, 11.61], "O70": [7.02, 10.27, 5.02], "O71": [1.06, 2.41, 11.15], "O72": [7.2, 7.96, 6.32], "Si74": [11.35, 1.44, 2.72], "Si78": [2.08, 1.59, 0.29], "Si79": [5.13, 9.73, 10.39], "Si80": [6.99, 4.08, 7.12], "Si81": [6.53, 2.3, 4.54], "Si85": [8.65, 2.88, 2.34], "Si86": [7.01, 6.5, 5.65], "Si87": [11.15, 6.68, 8.03], "Si88": [3.11, 10.46, 0.48], "Si90": [10.69, 9.52, 6.82], "Si91": [0.05, 3.26, 10.28], "Si93": [4.66, 6.6, 10.57], "Si96": [0.76, 8.96, 4.01], "Si97": [9.88, 1.12, 9.03], "Si98": [6.73, 1.57, 0.23], "Si99": [9.54, 5.76, 1.62], "Si100": [0.98, 6.07, 2.98], "Si104": [7.61, 11.41, 10.61], "Si105": [10.43, 10.46, 2.2], "Si106": [3.62, 5.77, 1.51], "Si107": [6.85, 4.32, 10.11], "Os108": [4.47, 2.69, 1.86]}}, {"charge": "−2", "unpaired_electrons": 4, "carriers": "on or beside the defect", "formation_energy_in_r2scan_ev": 19.8, "correction_included_in_hse06_ev": 1.42, "bonds_of_the_added_Os": "O at 1.95, O at 1.99, O at 2.13, O at 2.27 Å", "atoms_with_most_spin": [{"atom": "Os108", "spin": 3.12}, {"atom": "O68", "spin": 0.19, "from_the_added_atom_angstrom": 2.0, "bonds": "Si at 1.56, Os at 1.95 Å"}, {"atom": "O34", "spin": 0.17, "from_the_added_atom_angstrom": 2.1, "bonds": "Si at 1.55, Os at 2.13 Å"}, {"atom": "O19", "spin": 0.17, "from_the_added_atom_angstrom": 2.3, "bonds": "Si at 1.56, Os at 2.27 Å"}], "other_minima": [{"uncorrected_energy_over_this_in_hse06_ev": 0.27, "unpaired_electrons": 4}], "unpaired_electrons_tried_in_either_method": [0, 2, 4], "starts": {"HSE06": 2, "r²SCAN": 19}, "largest_force_ev_per_angstrom": 0.04, "relaxed_positions_of_atoms_that_moved_over_0.15_angstrom": {"O1": [2.19, 9.82, 11.89], "O3": [10.03, 2.31, 10.07], "O5": [6.4, 3.07, 6.12], "O6": [4.52, 8.6, 3.98], "O7": [4.52, 11.11, 4.3], "O8": [11.19, 9.35, 10.93], "O12": [5.12, 10.17, 6.67], "O13": [10.52, 5.86, 6.81], "O14": [9.6, 6.3, 12.0], "O15": [6.09, 6.58, 4.27], "O17": [3.79, 6.54, 9.2], "O18": [0.1, 9.49, 2.65], "O19": [5.28, 0.99, 0.97], "O20": [6.57, 10.44, 10.0], "O22": [8.58, 4.47, 2.09], "O23": [4.21, 10.04, 9.1], "O27": [4.65, 7.09, 1.93], "O31": [6.02, 5.74, 10.37], "O33": [1.7, 1.26, 7.7], "O34": [4.68, 4.54, 2.01], "O35": [8.78, 10.53, 11.21], "O36": [2.68, 0.54, 11.99], "O37": [7.66, 2.6, 3.83], "O38": [0.92, 1.49, 1.62], "O39": [8.43, 0.52, 8.91], "O40": [8.56, 4.15, 7.14], "O41": [8.93, 7.07, 2.2], "O43": [11.02, 4.44, 11.03], "O44": [3.51, 10.14, 2.03], "O45": [5.25, 8.23, 10.66], "O47": [10.39, 11.62, 3.28], "O48": [3.14, 8.39, 7.45], "O51": [8.42, 5.83, 5.18], "O53": [10.92, 8.25, 7.85], "O54": [10.3, 6.32, 9.41], "O55": [6.42, 0.71, 5.34], "O56": [10.55, 1.65, 7.6], "O57": [2.29, 5.91, 1.91], "O58": [6.37, 3.22, 11.19], "O59": [7.71, 2.1, 1.21], "O60": [3.04, 2.76, 0.58], "O61": [9.94, 2.35, 2.42], "O65": [0.75, 3.49, 8.8], "O66": [7.31, 0.77, 11.26], "O67": [11.04, 5.53, 2.18], "O68": [4.98, 2.43, 3.98], "O69": [4.57, 10.69, 11.6], "O70": [7.03, 10.23, 4.99], "O71": [1.09, 2.36, 11.09], "O72": [7.25, 7.94, 6.29], "Si74": [11.14, 1.36, 2.78], "Si78": [1.97, 1.62, 0.39], "Si79": [5.14, 9.81, 10.38], "Si80": [6.93, 4.11, 7.18], "Si81": [6.33, 2.23, 4.73], "Si83": [3.68, 9.92, 3.6], "Si84": [5.69, 11.03, 5.41], "Si85": [8.41, 2.88, 2.41], "Si86": [6.99, 6.49, 5.59], "Si88": [3.16, 10.55, 0.53], "Si91": [0.08, 3.24, 10.26], "Si93": [4.73, 6.69, 10.53], "Si95": [1.4, 9.58, 10.52], "Si97": [9.92, 1.11, 9.0], "Si98": [6.53, 1.57, 0.23], "Si99": [9.53, 5.7, 1.65], "Si102": [8.05, 9.15, 5.58], "Si103": [5.5, 7.62, 3.16], "Si104": [7.63, 11.49, 10.58], "Si105": [10.42, 10.41, 2.21], "Si106": [3.86, 5.74, 1.45], "Si107": [6.83, 4.36, 10.18], "Os108": [4.13, 2.49, 2.22]}}], "notes_on_the_results": {"warnings": ["HSE06 often shares a hole between two O in silica, as at five of our six sites of Al there, where spin resonance finds it on one."]}}